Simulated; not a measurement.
{"formula": "Ca2Al2Sn2O9", "space_group": "Pbcn", "property": "point defect", "of": {"defect": "Sn on Al's site"}, "method": {"name": "HSE06 supercell at one k-point, with the atoms held where r²SCAN left them after a search in PBEsol, and corrected for its size", "program": "VASP 6.6.1, with our DFT code for the band gap and the permittivities, and pydefect 0.10.1 for the correction"}, "notes": ["Charges from +1 to −1 were calculated, in a supercell of 120 atoms whose images lie 10.5 Å apart. There, at one mean-value k-point, away from Γ, VASP relaxed twelve defect structures with PBEsol, and then, with r²SCAN, the best at each charge that the defect held. A relaxation stops, often at its first step in the second functional, once it is predicted to gain under 4 meV more in the first or 8 meV in the second, and that gain is counted. One that runs out of steps may have up to 50 meV left. The size correction (after Kumagai and Oba) uses a static permittivity of 9.0 to 9.9 by axis.", "VASP then ran HSE06 on three of the defect's structures and on the perfect cell, with the atoms held. Those are the states that were stable in r²SCAN or might become so, and the hybrid hasn't tested any other charge. The valence-band top is the perfect cell's highest level, moved by r²SCAN's step from its k-point to the true top, and the gap of 4.8 eV is HSE06's by our DFT code. These values leave out spin–orbit coupling, which hardly changes the ground state's gap.", "Only the nearest neighbours are listed, so longer bonds may be left out.", "The remaining notes are on the crystal's structure and ground state.", "The gap in r²SCAN is typically 20 to 30% too narrow, by our tests."], "caution": "Some of these results are doubtful; see the notes after them.", "structure": {"cell": {"a": 8.995, "b": 5.5, "c": 14.914}, "sites": [["Ca", "8d", 0.0669, 0.1376, 0.1459], ["Al", "8d", 0.1568, 0.3093, 0.5286], ["Sn", "8d", 0.1554, 0.3661, 0.834], ["O", "4c", 0, 0.4732, 0.25], ["O", "8d", 0.0146, 0.2279, 0.9259], ["O", "8d", 0.1618, 0.3089, 0.4095], ["O", "8d", 0.1674, 0.0353, 0.7723], ["O", "8d", 0.2271, 0.4199, 0.0717]], "relaxed_in": "r²SCAN", "starting_structure": "a measured one from the Crystallography Open Database"}, "values": {"host_band_gap_eV": 4.84, "stable_charges": null, "transition_levels": [{"charges": "+1/0", "above_valence_band_eV": null, "below_conduction_band_eV": null}, {"charges": "0/-1", "above_valence_band_eV": null, "below_conduction_band_eV": null}]}, "ground_state": {"method": "r²SCAN", "program": "our DFT code", "energy_above_hull_meV_per_atom": 0, "magnetic_order": "none"}, "notes_on_the_results": {"notes": ["As the Fermi level rises through the gap, the defect's charge seems to go from +1 to 0, then −1. (+1/0) isn't settled: at a charge of 0, the study in r²SCAN, with self-interaction taken out, traps its electron, and the hybrid binds it less than that study does, and by under 0.6 eV if at all, on a structure from that study. Whatever that state's energy, the charges +1 and −1 cross 4.48 eV above the valence-band top and 0.36 eV below the conduction-band bottom, so the donor level is at least that deep. (0/−1) isn't settled: at a charge of 0, the study in r²SCAN, with self-interaction taken out, traps its electron, and the hybrid binds it less than that study does, and by under 0.6 eV if at all, on a structure from that study. The charge of −1 may not be stable at all, since the state at a charge of 0 may lie lower.", "Counting from the valence-band top, the study from r²SCAN's energies, in the same gap, has (+1/0) at 3.81 eV. That study's energy at a charge of 0 isn't plain r²SCAN's, whose self-interaction tends to spread a carrier. The trapped electron's energy is taken from its orbital, as calculated in the same structure without that carrier. Not all of that study's levels are settled.", "At a charge of +1, it has 5 O at 1.94 to 2.33 Å, where Al had 4 O at 1.74 to 1.78 Å, and lies 0.3 Å off the site. At a charge of −1, it has 4 O at 2.07 to 2.15 Å, where Al had 4 O at 1.74 to 1.78 Å, and lies 0.5 Å off the site, and one O atom has moved 0.7 Å away from the defect's site.", "With self-interaction taken out, the study in r²SCAN traps an electron 1.03 eV from the conduction-band bottom, at a charge of 0. Methods can differ by half an eV or more on such a carrier, even on one structure.", "These further numbers aren't settled. A state at a charge of 0 isn't counted, since a carrier is bound less than in r²SCAN with its self-interaction taken out. If it is counted, then by HSE06's own states, at +1, 0 and −1, (+1/0) lies 0.36 eV below the conduction-band bottom, and (0/−1) lies 0.36 eV below the conduction-band bottom.", "No starting structure put a second electron into the first one's distortion, so a state with two may lie lower than any here, which would deepen its level or add one.", "HSE06 often makes so wide a gap too narrow, by a few tenths of an eV or, in the widest, by over 2 eV, so levels may lie further from one edge or both than is given, and one just inside the true gap may be missed."], "on_the_method": {"known_error": "This sort of defect wasn't checked systematically, but donors' levels deeper than 0.1 eV were 0.3 eV from measured ones on average, and anion vacancies' 0.5 eV."}}, "run_times": {"this_property": ["Our DFT code, HSE06 single point with band energies (60 atoms, 8 k-points, bands at 1 k-point): 2.9 min on 32 vCPUs (Intel Xeon).", "Our DFT code, r²SCAN single point with band energies (60 atoms, 30 k-points, bands at 4 k-points): 17 s on 16 vCPUs (Intel Xeon).", "Our DFT code, r²SCAN DFPT Γ-point phonons, permittivity and Born charges with their ground state (60 atoms, 12 k-points, further k-points of its own for the field's response): 10 s on one H100 GPU.", "pydefect, finite-size charge corrections, 22 runs: 2 to 6 s each on 4 vCPUs (AMD EPYC), summing to 69 s.", "Its runs, timed or not, include those on the perfect crystal, and the semilocal search for the defect's structures."]}}